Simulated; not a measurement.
{"formula": "C7H7NO", "space_group": "P2_1/c", "property": "orbital make-up of the electronic states", "method": {"name": "r²SCAN+rVV10, with Löwdin's projections of the states", "program": "our DFT code", "known_error": "In our tests on 61 crystals, our DFT code and VASP agreed within 0.05 eV on a centre and 1 point on a share nine times in ten, but another choice of orbitals often changes a share by 10 to 60% of itself, and typically moves a centre by 0.1 eV, or by 0.3 for an early metal's d and 0.7 for a metal's p."}, "notes": ["Our DFT code projects the states on free atoms' orbitals, made orthogonal by Löwdin's method, and our own script averages over energy, so counts and shares are approximate.", "A shell's centre is the mean energy of the middle 80% of its filled states, over all its element's atoms, and its marks are the means around their 10% and 90% points. Its count includes its share of the bonds, so a formally empty shell has one too.", "Energies are from the valence-band top, and states are counted down to −12 eV. A shell may have gaps between its marks, so its centre is a mean and needn't be a level. Weight in a distant band can pull a mark far out, and the centre too.", "The shares of the highest filled and the lowest empty state are means over any states that are degenerate with them. Those within 0.3 eV can differ, since a flatter band nearby can outweigh that state.", "The rest of the states lies in shells that aren't named, such as most elements' outer s, or in no orbital, as between the atoms.", "The remaining notes are on the crystal's structure and ground state.", "In a crystal of molecules, the gap in r²SCAN+rVV10 was typically 35 to 45% narrower than by G₀W₀ in our tests."], "caution": "Some of these results are doubtful; see the notes after them.", "values": {"filled_shells": {"C 2p": {"electrons_per_atom": 2.7, "centre_eV": -5.09, "lower_mark_eV": -8.9, "upper_mark_eV": -1.0}, "H 1s": {"electrons_per_atom": 0.7, "centre_eV": -5.91, "lower_mark_eV": -9.7, "upper_mark_eV": -3.5}, "O 2p": {"electrons_per_atom": 4.6, "centre_eV": -4.07, "lower_mark_eV": -7.4, "upper_mark_eV": -1.5}, "N 2p": {"electrons_per_atom": 3.0, "centre_eV": -6.07, "lower_mark_eV": -10.5, "upper_mark_eV": -1.5}}, "shares_within_0.3_eV_of_the_valence_band_top_percent": {"C 2p": 95, "H 1s": 4, "the rest": 1}, "shares_within_0.3_eV_of_the_conduction_band_bottom_percent": {"C 2p": 70, "O 2p": 18, "H 1s": 7, "the rest": 4}, "shares_of_the_highest_filled_state_percent": {"C 2p": 95, "H 1s": 4, "the rest": 1}, "shares_of_the_lowest_empty_state_percent": {"C 2p": 69, "O 2p": 18, "H 1s": 7, "the rest": 4}}, "structure": {"cell": {"a": 7.158, "b": 12.808, "c": 6.5, "beta": 109.97}, "sites": [["C", "4e", 0.089, 0.0703, 0.234], ["C", "4e", 0.12, 0.1476, 0.4249], ["C", "4e", 0.1987, 0.525, 0.844], ["C", "4e", 0.2508, 0.6237, 0.8048], ["C", "4e", 0.2475, 0.0923, 0.6299], ["C", "4e", 0.3733, 0.6659, 0.0116], ["C", "4e", 0.3924, 0.5926, 0.1716], ["H", "4e", -0.0195, 0.1701, 0.4465], ["H", "4e", 0.0686, 0.554, 0.3505], ["H", "4e", 0.149, 0.1005, 0.1119], ["H", "4e", 0.1941, 0.2198, 0.4056], ["H", "4e", 0.2098, 0.6629, 0.6491], ["H", "4e", 0.4423, 0.7421, 0.0386], ["H", "4e", 0.4734, 0.5919, 0.3453], ["O", "4e", 0.308, 0.124, 0.8171], ["N", "4e", 0.2848, 0.507, 0.0667]], "relaxed_in": "r²SCAN+rVV10", "starting_structure": "a measured one from the Crystallography Open Database"}, "ground_state": {"method": "r²SCAN+rVV10", "program": "our DFT code", "energy_above_hull_meV_per_atom": 192, "magnetic_order": "none"}, "notes_on_the_results": {"notes": ["What a shell has below the lowest energy that is counted, as in the 2s bands of N, O and F, is left out, so its count can be short. That limit may run through a band here, so the marks and centres of N 2p may depend on it.", "The remaining notes are on the crystal's structure and ground state.", "Its volume ends 6% smaller than in the measured structure from which it began. The calculation leaves out thermal and zero-point expansion."]}, "run_times": {"this_property": ["Our DFT code, r²SCAN+rVV10 single point with density of states (64 atoms, 48 k-points, 405-point k-mesh for the density of states): 81 s on 16 vCPUs (AMD EPYC)."]}}